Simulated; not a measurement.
{"formula": "MgMoNi6", "space_group": "P4/mmm", "property": "electric field gradients and quadrupole couplings", "method": {"name": "r²SCAN", "program": "our DFT code", "known_error": "In our tests on 74 crystals, 83 quadrupole couplings of various elements lay typically 10% from the measured ones, and within 25% four times in five, though small ones can be far off."}, "notes": ["The gradients are for atoms at rest. Vzz is the tensor's principal value of largest size. A coupling is the size of eQVzz/h, for the isotope's tabulated quadrupole moment Q (Stone, IAEA, INDC(NDS)-0833, 2021). A site's number counts its element's sites in the structure's order."], "caution": "Some of these results are doubtful; see the notes after them.", "values": {"sites": {"Mg": {"Vzz_1e21_V_per_m2": 0.15, "asymmetry": 0.0, "Vzz_axis": "along c", "isotope": "25Mg", "quadrupole_coupling_size_MHz": 0.715, "highest_NQR_line_MHz": 0.215}, "Mo": {"Vzz_1e21_V_per_m2": 2.04, "asymmetry": 0.0, "isotope": "95Mo", "quadrupole_coupling_size_MHz": 1.08, "highest_NQR_line_MHz": 0.325}, "Ni1": {"Vzz_1e21_V_per_m2": -1.71, "asymmetry": 0.0, "isotope": "61Ni", "quadrupole_coupling_size_MHz": 6.7, "highest_NQR_line_MHz": 3.35}, "Ni2": {"Vzz_1e21_V_per_m2": -3.47, "asymmetry": 0.0, "isotope": "61Ni", "quadrupole_coupling_size_MHz": 13.6, "highest_NQR_line_MHz": 6.8}, "Ni3": {"Vzz_1e21_V_per_m2": -3.23, "asymmetry": 0.47, "isotope": "61Ni", "quadrupole_coupling_size_MHz": 12.6, "highest_NQR_line_MHz": 6.55}}}, "structure": {"cell": {"a": 3.597, "c": 7.168}, "sites": [["Mg", "1a", 0, 0, 0], ["Mo", "1b", 0, 0, 0.5], ["Ni", "1c", 0.5, 0.5, 0], ["Ni", "1d", 0.5, 0.5, 0.5], ["Ni", "4i", 0, 0.5, 0.2584]], "relaxed_in": "r²SCAN", "starting_structure": "a guess, made by putting other elements into a structure that a learned potential had relaxed, and scaling its cell"}, "ground_state": {"method": "r²SCAN", "program": "our DFT code", "energy_above_hull_meV_per_atom": 16, "magnetic_order": "none"}, "notes_on_the_results": {"notes": ["The gradient at Ni1, Ni2 and Ni3 is less sure than the known error says. In our repeats of gradients over 0.3 × 10²¹ V/m² that passed our other checks, our DFT code's and VASP's sizes differed by over a quarter at 17 of 48 sites of Ni and 12 of 44 of Ir, against 4% of all others.", "At Mo, Ni1, Ni2 and Ni3, a coarser mesh of k-points may change the gradient by up to a quarter, or by 0.04 × 10²¹ V/m² where it is small."]}, "run_times": {"this_property": ["Our DFT code, r²SCAN single point with electric field gradients (8 atoms, 4,096 k-points): 19 s on 16 vCPUs (AMD EPYC).", "Our DFT code, r²SCAN single point with electric field gradients (8 atoms, 1,944 k-points): 47 s on 4 vCPUs (Intel Xeon).", "Together these used 8.2 vCPU-minutes."]}}